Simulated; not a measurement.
{"formula": "Bi2ZnB2O7", "space_group": "Pba2", "property": "the electronic and static permittivities, Born charges and optical vibrations at Γ", "method": {"name": "the dielectric response, starting from the crystal as relaxed in PBEsol", "program": "our DFT code", "run_in": "PBEsol", "as_run": ["Our DFT code calculated the response to a field and the vibrations at Γ by perturbation theory in PBEsol, for the relaxed crystal."], "by_quantity": ["birefringence: PBEsol, of the electrons alone, at long wavelengths; in size", "refractive index: PBEsol, of the electrons alone, at long wavelengths"], "in_general": "Perturbation theory gives the electronic permittivity and, except in most magnets, the Born charges. Where it can't take the ground state's functional, another stands in. Harmonic vibrations give the ions' part. Against measurements, r²SCAN's electronic permittivity was typically 5% off (HSE06's 2%), at worst 31% high or 66% low, and the top frequency 3%. Across 120 crystals, r²SCAN's static permittivity was typically 4% off below 20, and 21% above. Our DFT code gives the electrons' response and force constants. A repeat uses VASP. Our own scripts take slopes where runs give only forces or Berry phases, impose symmetry and sum rules, find the modes, and apply Gonze and Lee's formulas."}, "notes": ["Our DFT code calculated the response to a field and the vibrations at Γ by perturbation theory in PBEsol, for the relaxed crystal."], "structure": {"cell": {"a": 10.795, "b": 10.949, "c": 4.895}, "sites": [["Bi", "4c", 0.0139, 0.1854, 0], ["Bi", "4c", 0.1784, 0.5299, -0.0041], ["Zn", "4c", 0.2414, 0.2578, 0.5095], ["B", "4c", 0.0139, 0.628, 0.4524], ["B", "4c", 0.1164, 0.9791, 0.5001], ["O", "2a", 0, 0, 0.6252], ["O", "2b", 0, 0.5, 0.3601], ["O", "4c", 0.02, 0.6406, 0.7495], ["O", "4c", 0.0883, 0.2985, 0.3281], ["O", "4c", 0.1289, 0.6744, 0.3094], ["O", "4c", 0.135, 0.0197, 0.2414], ["O", "4c", 0.1979, 0.9136, 0.6524], ["O", "4c", 0.1994, 0.1717, 0.8389]], "relaxed_in": "PBEsol", "starting_structure": "a measured one from the Crystallography Open Database"}, "values": {"electronic_permittivity": 4.71, "static_permittivity": 20.4, "refractive_index": 2.17, "birefringence": 0.073, "lowest_optical_vibration_at_Γ_in_cm⁻¹": 48, "highest_vibration_at_Γ_without_the_longitudinal_shift_in_cm⁻¹": 1351, "highest_vibration_at_Γ_with_the_longitudinal_shift_in_cm⁻¹": 1395}, "notes_on_the_results": {"notes": ["Electronic permittivity ε∞, with the ions held: 4.87 along a, 4.55 along b and 4.71 along c, with a mean of 4.71. Well below the gap and above the vibrations, the mean gives a refractive index of 2.170, and the birefringence is 0.073.", "Born charges in e, as means over directions, with their range over an element's sites: Bi +4.13 to +4.37, Zn +2.23, B +2.33 to +2.59, O −2.38 to −2.12.", "Static permittivity, with the ions free and the cell held: 28.7 along a, 18.4 along b and 14.1 along c, with a mean of 20.4. Of the 15.7 that the ions add to the mean, 2.24 comes from the vibration at 55 cm⁻¹ (kinetic energy 87% Bi), 1.88 from that at 94 cm⁻¹ (44% Bi, 34% O and 17% Zn) and 1.39 from that at 119 cm⁻¹ (51% O and 44% Bi). The polar vibrations' mean frequency, weighted by what each adds and taken over inverse squares, is 101 cm⁻¹.", "Optical vibrations at Γ, without the longitudinal shift, run from 48 to 1351 cm⁻¹, and number 141. The lowest one's kinetic energy is 54% Bi and 36% O, and the highest one's 74% B and 26% O. With the field that a long polar wave brings, the highest frequency in any direction is 1395 cm⁻¹."]}, "run_times": {"this_calculation": ["Our DFT code, PBEsol DFPT Γ-point phonons, permittivity and Born charges with their ground state (48 atoms, 24 k-points, 96-point k-mesh for the field's response in a reduced basis): 28 min on 16 vCPUs (AMD EPYC)."]}}